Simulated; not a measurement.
{"formula": "Ti2VO6", "space_group": "Pnnm", "property": "effective masses", "method": {"name": "r²SCAN+U without spin–orbit coupling or phonons, as the bare bands' conductivity masses, averaged over each edge's carriers at 300 K", "program": "The DFT code and BoltzTraP2 26.3.1"}, "notes": ["A carrier's mass is the harmonic mean over directions.", "The distance to the next band is the least at one k-point, among the states within 0.1 eV of the edge.", "The moments are held in their order, which a real crystal may have lost at 300 K. Another order, even of nearly the same energy, can halve or double a heavy mass.", "These masses can depend strongly on the U, and with the same U two codes differed by a quarter in one of our tests. Real carriers in such a crystal may hop as small polarons, which are left out.", "Coordinates of k are in the reciprocal axes of the conventional cell.", "The remaining notes are on the crystal's structure and ground state.", "r²SCAN+U can choose the wrong magnetic order, or give one to a crystal that really has none.", "A U can give moments to a compound with one d electron that really has none, as it does the metal SrVO₃, and VO₂, whose ions really pair."], "caution": "Some of these results are doubtful; see the notes after them.", "structure": {"cell": {"a": 4.665, "b": 4.969, "c": 8.412}, "sites": [["Ti", "4e", 0, 0, 0.1932], ["V", "2c", 0, 0.5, 0], ["O", "4g", 0.1867, 0.18, 0], ["O", "8h", 0.2337, 0.6668, 0.1712]], "relaxed_in": "r²SCAN+U (U = 1.4 eV on Ti and 1 eV on V)", "starting_structure": "a calculated one from the Alexandria database"}, "values": {"electron_mass_mₑ": 3.4, "electron_masses_by_direction_mₑ": {"along b": 2.0, "along c": 3.2, "along a": 17}, "electron_density_of_states_mass_mₑ": 4.3, "effective_density_of_conduction_states_at_300_K_per_cm3": 2.2e+20, "conduction_bottom_at": "Γ", "distance_to_the_next_conduction_band_of_its_spin_eV": 0.01, "hole_mass_mₑ": 8.2, "hole_masses_by_direction_mₑ": {"along a": 4.2, "along c": 14, "along b": 16}, "hole_density_of_states_mass_mₑ": 8.0, "effective_density_of_valence_states_at_300_K_per_cm3": 5.7e+20, "valence_top_at": "zone-boundary point k = (0.5, 0.5, 0.5)", "distance_to_the_next_valence_band_of_its_spin_eV": 1.41}, "ground_state": {"method": "r²SCAN+U", "program": "dft", "energy_above_hull_meV_per_atom": 48, "magnetic_order": "antiferromagnetic"}, "notes_on_the_results": {"notes": ["The gap of these bands, 1.27 eV, is well under HSE06's, 2.78, but HSE06 can overstate the gaps of such compounds, so either may be the nearer.", "The remaining notes are on the crystal's structure and ground state.", "Another structure of this formula, one from Alexandria in space group P4_2/mnm, lies 29 meV per atom below the crystal."], "on_the_method": {"known_error": "We have no test on magnets or on bands as narrow as its electrons' and holes', whose masses depend strongly on the functional and the U, and whose real carriers often hop as small polarons."}}, "run_times": {"this_property": ["r²SCAN+U single point with band energies, 6 runs (18 atoms, 192 k-points, spin-polarised): from 13 s (bands at 1 k-point) to 36 s (bands at 295 k-points) on 16 vCPUs (AMD EPYC), summing to 2.6 min.", "BoltzTraP2, band interpolation and Boltzmann transport (18 atoms, 6 bands, 609 irreducible k-points): 6 s on 4 vCPUs (Intel Xeon).", "Together these used 41 vCPU-minutes."]}}